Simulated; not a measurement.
{"material": "amorphous Mg₅₅Si₃₈Ti₇ oxide", "family": "silicate, aluminate and oxynitride glasses", "design": {"Al": 0, "Mg": 55, "Sr": 0, "La": 0, "Y": 0, "Sc": 0, "Ta": 0, "Ti": 7, "nitrogen": 0}, "nominal_atomic_percent": {"Mg": 22.45, "Si": 15.51, "Ti": 2.86, "O": 59.18}, "method": "A learned potential (a NEP fitted to r²SCAN) cooled 16 melts of about 400 atoms from 3772 K at 7 K/ps in LAMMPS. Anions were kept from pairing in the melts, and any percentage of N in the name is of the anions. The densities and neighbours are the potential's, at 300 K, over the 16 that stayed amorphous. The mean coordination counts the anions around a cation, which lie within 2.7 Å of Mg, 2.1 Å of Si and 2.55 Å of Ti. The neighbours are counted in the same way. The rest are means over small cells, which the potential quenched faster. r²SCAN in the DFT code relaxed the atoms without spin, in a cell whose volume the potential had set, and HSE06 was run on the result. A gap lies between a cell's highest filled and lowest empty levels at Γ, so tail and defect states count. The formation energy is from the elements' crystals and O₂ and N₂ molecules, with no correction. The quench is many orders of magnitude faster than any real melt's, and the glass has no hydrogen or pores, so a deposited film may be denser or lighter. This composition may crystallise or unmix when it is really melted.", "check_against_measurements": {"summary": "This method's density was compared with 56 measurements on bulk silicate, aluminate and oxynitride glasses, of which 23 were new after the potential's last refit. It was 4% low on average and 11% low at worst, in the only glass with Ta, and a change between two glasses was off by 3.7% (root mean square). Only one glass had Ti, and every one with nitrogen also had Mg, Sr, Sc, Y or La. The number density is the same quantity over the known mean mass, so it has the same errors. No deposited film was compared, and nor was any gap, formation energy or coordination number.", "properties": {"density": {"bar": "met", "least_change_taken_as_resolved": "8%"}, "number density": {"bar": "met", "least_change_taken_as_resolved": "8%"}}}, "density_g_per_cm3": {"mean": 2.8, "standard_error": 0.01}, "atoms_per_nm3": {"mean": 81.655, "standard_error": 0.288}, "mean_coordination": {"mean": 4.568, "standard_error": 0.014}, "formation_energy_ev_per_atom": {"mean": -2.946, "standard_error": 0.006}, "r2scan_gap_ev": {"mean": 3.436, "standard_error": 0.114}, "hse06_gap_ev": {"mean": 4.799, "standard_error": 0.122}, "each_glass_density_g_per_cm3": [2.8, 2.786, 2.795, 2.817, 2.833, 2.805, 2.804, 2.832, 2.703, 2.831, 2.807, 2.777, 2.866, 2.806, 2.718, 2.818], "neighbours": {"Mg": {"O": {"number": 4.885, "distance_angstrom": 2.088}}, "Si": {"O": {"number": 4.002, "distance_angstrom": 1.636}}, "Ti": {"O": {"number": 5.153, "distance_angstrom": 1.954}}}, "small_cells": {"asked": 6, "relaxed": 6, "with_hse06": 6, "whose_relaxation_ended_early": 0, "with_crystalline_order": 0}, "run_times": ["a learned potential's quench at 7 K/ps in LAMMPS, 4 melts to a run, 4 runs (399 to 402 atoms): 3,954 to 6,072 s each on 4 vCPUs (AMD EPYC).", "a learned potential's quench of 6 small cells in LAMMPS (81 atoms): 376 s on 4 vCPUs (AMD EPYC).", "r²SCAN relaxation, 6 runs (78 to 81 atoms): 19 to 50 s each on 16 vCPUs (AMD EPYC).", "r²SCAN single point, 6 runs (78 to 81 atoms): 6 to 11 s each on 16 vCPUs (AMD EPYC).", "HSE06 single point, 6 runs (78 to 81 atoms): 13 to 21 s each on 16 vCPUs (AMD EPYC)."]}